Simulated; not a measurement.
{"material": "CaZrO₃/KTa₀.₇₅Nb₀.₂₅O₃ on CaZrO₃(001)", "family": "junctions of perovskite oxides", "design": {"substrate": "CaZrO3", "face": "001", "first": "CaZrO3", "second": "KTa0.75Nb0.25O3"}, "junction": "CaZrO₃/KTa₀.₇₅Nb₀.₂₅O₃ on CaZrO₃(001)", "structure": "perovskite", "substrate": "CaZrO₃", "face": "(001)", "method": {"program": "dft", "version": "0.2.0 for most permittivities and relaxations of superlattices", "settings": "PAW at 520 eV. Each layer is relaxed in r²SCAN as a strained bulk crystal. Its band edges are those of a dielectric-dependent hybrid, which is PBE0 with its share of exact exchange set once to the inverse of the layer's electronic permittivity in r²SCAN. r²SCAN adds the shifts from a finer k-mesh and from spin–orbit coupling. The potentials at the atoms of an r²SCAN superlattice line up the two layers, whose middles are held while the interfaces relax, and the barriers are the mean of its two interfaces'."}, "check_against_measurements": {"summary": "The barrier for holes was compared with five measured junctions (Schafranek et al., 2011; Treske et al., 2015; Baniecki et al., 2017; Kim et al., 2019; Hoffmann et al., 2026), which are too few for a verdict. Two of the five are photoemission values that their authors think 0.3 and 0.4 eV too small, and two more junctions were left out since laboratories disagree. Its mean error was 0.58 eV in a value, more than the measured values' mean size of 0.34 eV, and 0.43 eV in a change between two junctions, which beats predicting no change (0.73 eV) only through one of the five. Two barriers calculated as 1.1 eV were measured as 0.16 and 0.30 eV, and one calculated as −0.54 eV as 0.15 eV. HSE06, which hadn't been chosen beforehand, did better on the same five, with 0.37 eV in a value and 0.16 eV in a change. The barrier for electrons did worse than predicting no change, with a mean error of 1.2 eV on six junctions, whose values were derived from valence offsets and gaps, or from tunnelling fits that their authors call underestimates (Kim et al., 2017 and 2019; Cho et al., 2021). Alloys and the gaps are unchecked.", "properties": {"barrier for holes": {"bar": "missed, with too few cases, an error in a change of 0.43 eV, against a bar of 0.35 and 0.73 for predicting no change, and an error in a value of 0.58 eV, against a bar of 0.17", "least_change_taken_as_resolved": "0.75 eV"}}, "failed": {"barrier for electrons": "an error in a change of 0.83 eV, against a bar of 0.13 and 0.27 for predicting no change"}}, "warnings": "An alloy is one small ordered cell, the interfaces are undoped, and the atoms don't vibrate. Whether a layer could be grown, or would relax its strain, separate or take another structure, is untested. Each bulk layer keeps a centre of inversion, so a ferroelectric is calculated unpolarised. The superlattice's free planes can polarise. In five junctions with a titanate, barring their moves in the plane changed the r²SCAN line-up by up to 0.05 eV. Relaxed in the DFT code's r²SCAN, eleven alloys' lattice constants lay from 0.1% below to 0.8% above the interpolated ones, so an alloy's strains can be out by that much. Two B cations in equal amounts are in rock-salt order, whose gap may be far from a random alloy's. The layers share an AO plane at one interface and a BO₂ plane at the other, and the barriers are the mean of the two. Those planes leave no charge even where the cations' valences differ, so any electron gas is left out.", "definitions": "The barrier for electrons is the second layer's conduction edge less the first's, and that for holes is the first's valence edge less the second's. Of the four methods, the last is the result, and the only one that the check against measurements speaks of. The substrate only sets the lattice in the plane. Strain is positive under tension, against a lattice that in an alloy is interpolated linearly between calculated ones.", "barriers_from_the_first_layer_into_the_second_eV": {"r²SCAN": {"electrons": -2.073, "holes": -0.16}, "HSE06": {"electrons": -2.182, "holes": -0.193}, "dielectric-dependent hybrid": {"electrons": -2.286, "holes": -0.424}, "that hybrid with spin–orbit coupling": {"electrons": -2.333, "holes": -0.413}}, "calculated_alignment": "straddling (type I)", "layers": [{"material": "CaZrO₃", "is_an_ordered_model_of_an_alloy": false, "strains_along_the_cell_vectors_in_the_plane_percent": [0.0, 0.0], "principal_strains_in_the_plane_percent": [-0.0, -0.0], "strain_along_the_growth_percent": -0.02, "mean_bonds_A": {"Zr–O": 2.099}, "mean_B_O_B_angles_degrees": {"in the plane": 146.1, "across the plane": 144.3}, "electronic_permittivity_r2scan": 4.26, "share_of_exact_exchange": 0.235, "orbitals_of_the_edges_r2scan": {"valence": {"O 2p": 0.99, "Zr 4p": 0.01}, "conduction": {"O 2p": 0.031, "Zr 4d": 0.968}}, "gap_eV": {"r²SCAN": 4.497, "HSE06": 5.56, "dielectric-dependent hybrid": 6.168, "that hybrid with spin–orbit coupling": 6.155}, "structure_before_relaxing_A": {"symbols": ["O", "O", "O", "O", "O", "O", "O", "O", "O", "O", "O", "O", "Zr", "Zr", "Zr", "Zr", "Ca", "Ca", "Ca", "Ca"], "cell": [[5.671, 0.0, 0.0], [0.0, 5.671, 0.0], [0.0, 0.0, 8.02]], "positions": [[1.275975, 1.559525, -0.2005], [4.111475, 1.275975, 0.2005], [1.559525, 4.395025, -0.2005], [4.395025, 4.111475, 0.2005], [0.28355, 0.0, 2.005], [2.55195, 2.8355, 2.005], [1.275975, 1.559525, 4.2105], [4.111475, 1.275975, 3.8095], [1.559525, 4.395025, 4.2105], [4.395025, 4.111475, 3.8095], [-0.28355, 0.0, 6.015], [3.11905, 2.8355, 6.015], [0.0, 0.0, 0.0], [2.8355, 2.8355, 0.0], [0.0, 0.0, 4.01], [2.8355, 2.8355, 4.01], [2.8355, 0.0, 2.005], [0.0, 2.8355, 2.005], [2.8355, 0.0, 6.015], [0.0, 2.8355, 6.015]]}, "structure_after_relaxing_A": {"symbols": ["O", "O", "O", "O", "O", "O", "O", "O", "O", "O", "O", "O", "Zr", "Zr", "Zr", "Zr", "Ca", "Ca", "Ca", "Ca"], "cell": [[5.671, 0.0, 0.0], [0.0, 5.671, 0.0], [0.0, 0.0, 8.018091]], "positions": [[1.128148, 1.7058, 7.564826], [3.963648, 1.1297, 0.453265], [1.707352, 4.5413, 7.564826], [4.542852, 3.9652, 0.453265], [0.603674, 0.229431, 2.004523], [2.231826, 3.064931, 2.004523], [1.128148, 1.7058, 4.46231], [3.963648, 1.1297, 3.555781], [1.707352, 4.5413, 4.46231], [4.542852, 3.9652, 3.555781], [5.067326, -0.229431, 6.013568], [3.439174, 2.606069, 6.013568], [0.0, 0.0, -0.0], [2.8355, 2.8355, -0.0], [0.0, 0.0, 4.009045], [2.8355, 2.8355, 4.009045], [2.89674, -0.261351, 2.004523], [-0.06124, 2.574149, 2.004523], [2.77426, 0.261351, 6.013568], [0.06124, 3.096851, 6.013568]]}}, {"material": "KTa₀.₇₅Nb₀.₂₅O₃", "is_an_ordered_model_of_an_alloy": true, "strains_along_the_cell_vectors_in_the_plane_percent": [0.46, 0.46], "principal_strains_in_the_plane_percent": [0.46, 0.46], "strain_along_the_growth_percent": -0.16, "mean_bonds_A": {"Ta–O": 2.0, "Nb–O": 2.003}, "mean_B_O_B_angles_degrees": {"in the plane": 180.0, "across the plane": 180.0}, "electronic_permittivity_r2scan": 5.12, "share_of_exact_exchange": 0.195, "orbitals_of_the_edges_r2scan": {"valence": {"O 2p": 1.0}, "conduction": {"Ta 5d": 0.437, "Nb 4d": 0.557}}, "gap_eV": {"r²SCAN": 2.265, "HSE06": 3.185, "dielectric-dependent hybrid": 3.457, "that hybrid with spin–orbit coupling": 3.409}, "structure_before_relaxing_A": {"symbols": ["O", "O", "O", "O", "O", "O", "O", "O", "O", "O", "O", "O", "Ta", "Ta", "Ta", "Nb", "K", "K", "K", "K"], "cell": [[5.671, 0.0, 0.0], [0.0, 5.671, 0.0], [0.0, 0.0, 7.96102]], "positions": [[1.275975, 1.559525, -0.199031], [4.111475, 1.275975, 0.199031], [1.559525, 4.395025, -0.199031], [4.395025, 4.111475, 0.199031], [0.283542, 0.0, 1.990255], [2.551958, 2.8355, 1.990255], [1.275975, 1.559525, 4.179541], [4.111475, 1.275975, 3.781479], [1.559525, 4.395025, 4.179541], [4.395025, 4.111475, 3.781479], [-0.283542, 0.0, 5.970765], [3.119042, 2.8355, 5.970765], [0.0, 0.0, 0.0], [2.8355, 2.8355, 0.0], [0.0, 0.0, 3.98051], [2.8355, 2.8355, 3.98051], [2.8355, 0.0, 1.990255], [0.0, 2.8355, 1.990255], [2.8355, 0.0, 5.970765], [0.0, 2.8355, 5.970765]]}, "structure_after_relaxing_A": {"symbols": ["O", "O", "O", "O", "O", "O", "O", "O", "O", "O", "O", "O", "Ta", "Ta", "Ta", "Nb", "K", "K", "K", "K"], "cell": [[5.671, 0.0, 0.0], [0.0, 5.671, 0.0], [5.8e-05, -0.000249, 7.970004]], "positions": [[1.417888, 1.41761, 7.969955], [4.253253, 1.417777, 6.6e-05], [1.417805, 4.252974, 7.969938], [4.25317, 4.253141, 4.9e-05], [0.000114, -0.000144, 1.992055], [2.835391, 2.835385, 1.991448], [1.416336, 1.416145, 3.985045], [4.254863, 1.416069, 3.984928], [1.416195, 4.254682, 3.985076], [4.254722, 4.254606, 3.984959], [5.670944, -0.000105, 5.977949], [2.835667, 2.835366, 5.978556], [-0.0, -0.0, 0.0], [2.8355, 2.8355, 0.0], [2.9e-05, -0.000125, 3.985002], [2.835529, 2.835375, 3.985002], [2.83557, -3.9e-05, 1.996005], [1.3e-05, 2.835419, 1.995948], [2.835488, -0.00021, 5.973999], [4.5e-05, 2.835332, 5.974056]]}}], "superlattice": {"thicknesses_A": {"CaZrO₃": 22.0, "KTa₀.₇₅Nb₀.₂₅O₃": 25.9}, "atoms_held": [1, 3, 6, 8, 11, 14, 17, 20, 23, 26, 29, 31, 34, 36, 39, 42, 45, 48, 51, 53, 56, 59, 63, 66, 70, 73, 76, 79, 82, 85, 89, 92, 95, 98, 102, 105, 108, 111, 115, 118], "structure_before_relaxing_A": {"symbols": ["O", "O", "O", "O", "O", "O", "O", "O", "O", "O", "O", "O", "O", "O", "O", "O", "O", "O", "O", "O", "O", "O", "O", "O", "O", "O", "O", "O", "O", "O", "O", "O", "O", "Zr", "Zr", "Zr", "Zr", "Zr", "Zr", "Zr", "Zr", "Zr", "Zr", "Zr", "Ca", "Ca", "Ca", "Ca", "Ca", "Ca", "Ca", "Ca", "Ca", "Ca", "Ca", "O", "O", "O", "O", "O", "O", "O", "O", "O", "O", "O", "O", "O", "O", "O", "O", "O", "O", "O", "O", "O", "O", "O", "O", "O", "O", "O", "O", "O", "O", "O", "O", "O", "O", "O", "O", "O", "O", "O", "Ta", "Ta", "Ta", "Ta", "Ta", "Ta", "Ta", "Ta", "Ta", "Ta", "Nb", "Nb", "Nb", "K", "K", "K", "K", "K", "K", "K", "K", "K", "K", "K", "K", "K"], "cell": [[5.671, 0.0, 0.0], [0.0, 5.671, 0.0], [0.000188, -0.000809, 47.952263]], "positions": [[1.128337, 1.704991, 47.498998], [1.128148, 1.7058, 7.564826], [1.128148, 1.7058, 15.582917], [3.963648, 1.1297, 8.471356], [3.963648, 1.1297, 16.489447], [1.70754, 4.540491, 47.498998], [1.707352, 4.5413, 7.564826], [1.707352, 4.5413, 15.582917], [4.542852, 3.9652, 8.471356], [4.542852, 3.9652, 16.489447], [0.603674, 0.229431, 2.004523], [0.603674, 0.229431, 10.022614], [0.603674, 0.229431, 18.040705], [2.231826, 3.064931, 2.004523], [2.231826, 3.064931, 10.022614], [2.231826, 3.064931, 18.040705], [1.128148, 1.7058, 4.46231], [1.128148, 1.7058, 12.480401], [1.128148, 1.7058, 20.498492], [3.963648, 1.1297, 3.555781], [3.963648, 1.1297, 11.573872], [3.963648, 1.1297, 19.591963], [1.707352, 4.5413, 4.46231], [1.707352, 4.5413, 12.480401], [1.707352, 4.5413, 20.498492], [4.542852, 3.9652, 3.555781], [4.542852, 3.9652, 11.573872], [4.542852, 3.9652, 19.591963], [5.067326, 5.441569, 6.013568], [5.067326, 5.441569, 14.031659], [3.439174, 2.606069, 6.013568], [3.439174, 2.606069, 14.031659], [3.439174, 2.606069, 22.04975], [0.0, 0.0, 0.0], [5.671, 0.0, 8.018091], [5.671, 0.0, 16.036182], [2.8355, 2.8355, 8.018091], [2.8355, 2.8355, 16.036182], [5.671, 0.0, 4.009045], [5.671, 0.0, 12.027136], [5.671, 0.0, 20.045227], [2.8355, 2.8355, 4.009045], [2.8355, 2.8355, 12.027136], [2.8355, 2.8355, 20.045227], [2.89674, 5.409649, 2.004523], [2.89674, 5.409649, 10.022614], [2.89674, 5.409649, 18.040705], [5.60976, 2.574149, 2.004523], [5.60976, 2.574149, 10.022614], [5.60976, 2.574149, 18.040705], [2.77426, 0.261351, 6.013568], [2.77426, 0.261351, 14.031659], [0.06124, 3.096851, 6.013568], [0.06124, 3.096851, 14.031659], [0.06124, 3.096851, 22.04975], [1.417845, 1.417797, 24.042202], [1.417902, 1.417548, 32.012206], [1.417961, 1.417299, 39.98221], [4.253268, 1.417715, 24.042317], [4.253326, 1.417466, 32.012321], [4.253384, 1.417217, 39.982325], [4.253253, 1.417777, 6.6e-05], [1.417762, 4.253161, 24.042185], [1.417819, 4.252912, 32.012189], [1.417877, 4.252663, 39.982193], [4.253185, 4.253079, 24.0423], [4.253242, 4.25283, 32.012304], [4.2533, 4.252581, 39.982308], [4.25317, 4.253141, 4.9e-05], [0.000129, -0.000206, 26.034306], [0.000187, -0.000455, 34.00431], [0.000245, -0.000704, 41.974314], [2.835406, 2.835323, 26.033699], [2.835464, 2.835074, 34.003703], [2.835522, 2.834825, 41.973707], [1.41635, 1.416083, 28.027296], [1.416409, 1.415834, 35.9973], [1.416467, 1.415585, 43.967304], [4.254877, 1.416007, 28.027179], [4.254936, 1.415758, 35.997183], [4.254994, 1.415509, 43.967187], [1.41621, 4.25462, 28.027327], [1.416268, 4.254371, 35.997331], [1.416326, 4.254122, 43.967335], [4.254736, 4.254544, 28.02721], [4.254794, 4.254295, 35.997214], [4.254852, 4.254046, 43.967218], [5.6709, 8.2e-05, 22.050196], [5.670958, -0.000167, 30.0202], [5.671016, -0.000416, 37.990204], [5.671074, -0.000665, 45.960208], [2.835681, 2.835304, 30.020807], [2.835739, 2.835055, 37.990811], [2.835797, 2.834806, 45.960815], [5.671014, -6.2e-05, 24.042251], [5.671072, -0.000311, 32.012255], [5.671131, -0.00056, 39.982259], [2.835514, 2.835438, 24.042251], [2.835572, 2.835189, 32.012255], [2.83563, 2.83494, 39.982259], [2.8355, 2.8355, -0.0], [5.671044, -0.000187, 28.027253], [5.671102, -0.000436, 35.997257], [5.67116, -0.000685, 43.967261], [2.835543, 2.835313, 28.027253], [2.835602, 2.835064, 35.997257], [2.83566, 2.834815, 43.967261], [2.835585, -0.000101, 26.038256], [2.835642, -0.00035, 34.00826], [2.8357, -0.000599, 41.978264], [5.671028, 2.835357, 26.038199], [5.671086, 2.835108, 34.008203], [5.671144, 2.834859, 41.978207], [2.835444, -2.3e-05, 22.046246], [2.835502, -0.000272, 30.01625], [2.83556, -0.000521, 37.986254], [2.835618, -0.00077, 45.956258], [5.67106, 2.83527, 30.016307], [5.671118, 2.835021, 37.986311], [5.671176, 2.834772, 45.956315]]}, "structure_after_relaxing_A": {"symbols": ["O", "O", "O", "O", "O", "O", "O", "O", "O", "O", "O", "O", "O", "O", "O", "O", "O", "O", "O", "O", "O", "O", "O", "O", "O", "O", "O", "O", "O", "O", "O", "O", "O", "Zr", "Zr", "Zr", "Zr", "Zr", "Zr", "Zr", "Zr", "Zr", "Zr", "Zr", "Ca", "Ca", "Ca", "Ca", "Ca", "Ca", "Ca", "Ca", "Ca", "Ca", "Ca", "O", "O", "O", "O", "O", "O", "O", "O", "O", "O", "O", "O", "O", "O", "O", "O", "O", "O", "O", "O", "O", "O", "O", "O", "O", "O", "O", "O", "O", "O", "O", "O", "O", "O", "O", "O", "O", "O", "O", "Ta", "Ta", "Ta", "Ta", "Ta", "Ta", "Ta", "Ta", "Ta", "Ta", "Nb", "Nb", "Nb", "K", "K", "K", "K", "K", "K", "K", "K", "K", "K", "K", "K", "K"], "cell": [[5.671, 0.0, 0.0], [0.0, 5.671, 0.0], [0.000188, -0.000809, 47.952263]], "positions": [[1.224572, 1.70941, 47.864231], [1.128148, 1.7058, 7.564826], [1.128889, 1.695984, 15.547414], [3.963648, 1.1297, 8.471356], [3.933279, 1.116132, 16.464283], [1.6918, 4.480234, 47.877693], [1.707352, 4.5413, 7.564826], [1.687012, 4.536237, 15.589799], [4.542852, 3.9652, 8.471356], [4.527463, 3.97526, 16.527478], [0.511819, 0.204166, 2.033782], [0.603674, 0.229431, 10.022614], [0.57079, 0.291135, 18.025504], [2.343807, 2.999443, 1.995723], [2.231826, 3.064931, 10.022614], [2.236582, 3.010523, 18.018538], [1.131057, 1.68619, 4.458881], [1.128148, 1.7058, 12.480401], [0.972655, 1.844735, 20.454409], [3.912259, 1.067866, 3.584353], [3.963648, 1.1297, 11.573872], [3.956871, 1.185669, 19.582102], [1.705005, 4.519545, 4.437507], [1.707352, 4.5413, 12.480401], [1.684871, 4.573451, 20.184401], [4.587797, 3.903075, 3.585637], [4.542852, 3.9652, 11.573872], [4.497976, 4.00551, 19.768927], [5.054942, 5.428589, 6.023335], [5.067326, 5.441569, 14.031659], [3.448038, 2.59486, 6.017188], [3.439174, 2.606069, 14.031659], [3.187598, 2.828062, 22.130419], [0.015384, -0.028968, 0.028994], [5.671, 0.0, 8.018091], [5.650368, 0.019749, 16.0268], [2.8355, 2.8355, 8.018091], [2.827394, 2.834535, 16.024656], [5.641271, -0.004268, 4.031696], [5.671, -0.0, 12.027136], [5.693698, 0.033821, 20.000479], [2.85954, 2.827049, 4.030717], [2.8355, 2.8355, 12.027136], [2.742753, 2.814591, 20.012084], [2.831667, 5.439882, 1.957033], [2.89674, 5.409649, 10.022614], [2.856677, 5.410138, 18.061834], [5.639634, 2.598957, 1.955612], [5.60976, 2.574149, 10.022614], [5.570543, 2.623827, 18.11929], [2.761812, 0.256019, 6.000348], [2.77426, 0.261351, 14.031659], [0.069125, 3.092204, 6.004684], [0.06124, 3.096851, 14.031659], [-0.09194, 3.100675, 22.055819], [1.398712, 1.436451, 23.929936], [1.417902, 1.417548, 32.012206], [1.417664, 1.410619, 39.973705], [4.279181, 1.40914, 24.127665], [4.253326, 1.417466, 32.012321], [4.255447, 1.410024, 39.985348], [4.026268, 1.318196, 0.386555], [1.403623, 4.193283, 23.936065], [1.417819, 4.252912, 32.012189], [1.421847, 4.243352, 39.968869], [4.274143, 4.229837, 24.17065], [4.253242, 4.25283, 32.012304], [4.249717, 4.242841, 39.980988], [4.387114, 4.063495, 0.400828], [0.100933, -0.014747, 26.053058], [0.000187, -0.000455, 34.00431], [0.021305, -0.014795, 41.958015], [2.80492, 2.810059, 26.045498], [2.835464, 2.835074, 34.003703], [2.815774, 2.837949, 41.972999], [1.45354, 1.41469, 28.060113], [1.416409, 1.415834, 35.9973], [1.417426, 1.417307, 43.98874], [4.294675, 1.407674, 28.016624], [4.254936, 1.415758, 35.997183], [4.26097, 1.426056, 43.912971], [1.456133, 4.245837, 28.055097], [1.416268, 4.254371, 35.997331], [1.430341, 4.246879, 43.990616], [4.290465, 4.256004, 28.015559], [4.254794, 4.254295, 35.997214], [4.245416, 4.253709, 43.914709], [5.496404, -0.170841, 22.146159], [5.68375, -0.005329, 30.023739], [5.671016, -0.000416, 37.990204], [5.565566, -0.009161, 45.902095], [2.861713, 2.831738, 30.025895], [2.835739, 2.835055, 37.990811], [2.960576, 2.844786, 45.993397], [5.656795, 0.089389, 24.055815], [5.671072, -0.000311, 32.012255], [5.674392, 0.070684, 39.984661], [2.84967, 2.914469, 24.046644], [2.835572, 2.835189, 32.012255], [2.836066, 2.906541, 39.977269], [2.773563, 2.827294, 0.021056], [5.587482, 0.001077, 28.035987], [5.671102, -0.000436, 35.997257], [5.66788, 0.129884, 43.965645], [2.739117, 2.835721, 28.036968], [2.835602, 2.835064, 35.997257], [2.848986, 2.965423, 43.951929], [2.823555, 0.017165, 26.061334], [2.835642, -0.00035, 34.00826], [2.833779, 0.058004, 41.963087], [5.658462, 2.854879, 26.072077], [5.671086, 2.835108, 34.008203], [5.676306, 2.889, 41.962493], [2.836705, 0.085613, 22.082914], [2.822476, -0.001713, 30.030803], [2.83556, -0.000521, 37.986254], [2.833093, 0.077804, 45.906853], [5.649388, 2.833826, 30.029451], [5.671118, 2.835021, 37.986311], [5.667976, 2.904613, 45.90346]]}}, "run_times": ["r²SCAN relaxation of a strained layer in the DFT code, 4 runs (20 atoms): 23 to 65 s each on 16 vCPUs (AMD EPYC, Intel Xeon).", "r²SCAN bands and permittivity of a strained layer in the DFT code, 2 runs (20 atoms): 131 to 172 s each on 16 vCPUs (Intel Xeon).", "r²SCAN, HSE06, dielectric-dependent hybrid and spin–orbit levels of a strained layer in the DFT code, 2 runs (20 atoms): 105 to 498 s each on 16 vCPUs (AMD EPYC, Intel Xeon).", "r²SCAN relaxation of the superlattice (120 atoms): 554 s on 16 vCPUs (Intel Xeon)."]}